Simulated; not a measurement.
{"material": "amorphous Bi₇₀Ta₃₀ oxide", "family": "optical oxide films and glasses", "design": {"base": "Bi", "second": "Ta", "second_percent": 30, "third": null, "third_percent": 0, "fourth": null, "fourth_percent": 0}, "nominal_atomic_percent": {"Bi": 25.0, "O": 64.29, "Ta": 10.71}, "method": "One cell of this glass, which learned potentials quenched from the melt and DFT then relaxed. One cell's values scatter about the glass's. Springs kept the hot anions from pairing. So fast a quench leaves more disorder than a real glass has, and the composition may really crystallise or unmix. VASP then calculated the cells in r²SCAN+rVV10 at one k-point, without spin. A cell counts as relaxed if no force is over 0.15 eV/Å. A learned potential proposes how the ions follow a strain or a field, and directions in which it slides are pinned. That can leave one cell's modulus a fifth too high. The moduli are Voigt's averages, an upper bound. Neighbours are counted within 1.32 times the cation's usual distance to its three nearest anions, and their means are over the cations. The mean bond length averages each kind of bond's median. The formation energy is from the elements' crystals and molecules, whose runs had their own cutoff and k-meshes, with no correction. The electrons' responses are plain r²SCAN's. ε∞ and the Born charges are from our DFT code, by perturbation theory on a 3×3×3 mesh, and the ions' part of κ from its r²SCAN+rVV10 forces at one k-point. For the charges and the ions' part, our DFT code first relaxed each cell's atoms and volume again, in r²SCAN+rVV10. ε∞, the other values and any relaxed structure shown are of the cells as VASP had relaxed them. The spectrum is VASP's, of independent electrons on a 2×2×2 mesh, with the empty bands raised by HSE06's shift. Tauc's line is fitted where α is 30,000 to 200,000 per cm, and no gap is given where it ends well below the cells' lowest transitions. The index is at 633 nm, from our DFT code's ε∞, with that spectrum's dispersion.", "check_against_measurements": {"summary": "Against measurements on dense films and bulk glasses of oxides and oxynitrides, this method's mean error, and its root-mean-square error in a change, were: density 1% low and 5% (45 cases); Young's modulus 18% low and 21% (29 cases); index 1% high and 3% (34 cases); dielectric constant κ 3% low and 37% (76 cases); Tauc gap 13% low and 23% (31 cases, and 1 with no value). Over amorphous materials of all sorts, they were 1% high and 2% for 50 bond lengths, and 1% high and 13% for 53 coordination numbers. No formation energy or thermal conductivity was compared. Those cases had ε∞, the Born charges and the forces from VASP, so the index and κ with our DFT code's haven't been compared with measurements.", "properties": {"density": {"bar": "met", "least_change_taken_as_resolved": "12%"}, "Young's modulus": {"bar": "missed, with an error in a change of 21% (23% among films), against a bar of 11% and 64% for predicting no change", "least_change_taken_as_resolved": "26%"}, "refractive index": {"bar": "missed, with an error in a change of 4.1% among films, against a bar of 3.5% and 19% for predicting no change", "least_change_taken_as_resolved": "7%"}, "dielectric constant κ": {"bar": "missed, with an error in a change of 37% (45% among films), against a bar of 15% and 90% for predicting no change", "least_change_taken_as_resolved": "57%"}, "Tauc gap": {"bar": "missed, with an error in a change of 23%, against a bar of 9% and 39% for predicting no change", "least_change_taken_as_resolved": "26%"}, "mean bond length": {"bar": "missed, with an error in a change of 2.7% among films, against a bar of 2% and 22% for predicting no change", "least_change_taken_as_resolved": "4%"}, "mean coordination number": {"bar": "missed, with an error in a change of 13% (15% among films), against a bar of 10% and 69% for predicting no change", "least_change_taken_as_resolved": "17%"}}}, "atoms_in_the_cell": {"Bi": 25, "O": 65, "Ta": 11}, "density_g_per_cm3": 7.864, "youngs_modulus_gpa": null, "mean_coordination": 5.333, "mean_bond_length_angstrom": 2.197, "formation_energy_ev_per_atom": -1.955, "static_dielectric_constant": 27.012, "refractive_index": 2.215, "tauc_gap_ev": 3.691, "bulk_modulus_gpa": null, "shear_modulus_gpa": null, "electronic_dielectric_constant": 4.616, "hse06_gap_between_levels_at_gamma_ev": 3.411, "failures": [], "structure_from_the_learned_potential": {"cubic_cell_side_angstrom": 12.183, "positions_angstrom": {"Bi": [[10.649, 0.169, 1.826], [0.18, 10.233, 11.726], [6.532, 11.466, 1.883], [4.739, 8.395, 8.629], [2.356, 6.25, 3.254], [4.126, 11.84, 7.847], [10.197, 6.569, 10.27], [2.095, 7.493, 11.852], [11.369, 7.75, 6.016], [6.179, 4.645, 11.0], [5.267, 1.202, 11.167], [9.119, 3.288, 9.448], [5.182, 7.599, 0.915], [5.298, 5.331, 5.228], [11.265, 6.907, 1.744], [8.017, 6.334, 7.211], [2.336, 6.293, 7.318], [8.473, 4.058, 3.92], [2.812, 3.24, 9.219], [10.311, 1.008, 5.487], [11.942, 3.775, 11.884], [10.442, 11.424, 8.234], [0.66, 10.313, 3.408], [8.92, 10.141, 4.426], [11.581, 4.302, 7.002]], "O": [[10.102, 6.051, 6.555], [9.905, 8.591, 2.516], [1.669, 2.949, 0.424], [8.704, 5.061, 10.594], [4.645, 4.097, 8.563], [10.994, 11.31, 3.684], [10.534, 1.254, 7.604], [10.772, 3.932, 4.503], [10.105, 10.516, 0.092], [11.41, 4.18, 1.713], [10.645, 11.049, 6.242], [3.424, 12.069, 10.411], [0.391, 11.208, 1.525], [4.989, 11.019, 0.235], [9.34, 7.741, 12.12], [11.579, 5.9, 11.702], [8.94, 2.201, 2.297], [8.36, 12.069, 5.297], [6.138, 1.189, 3.9], [6.865, 2.684, 10.174], [11.181, 8.62, 7.941], [5.24, 1.464, 1.395], [10.898, 4.665, 9.051], [2.309, 9.817, 11.827], [1.844, 5.65, 1.02], [4.549, 5.723, 0.104], [0.425, 6.076, 6.451], [6.68, 9.857, 4.199], [4.415, 3.196, 11.367], [7.563, 5.354, 5.424], [5.576, 12.104, 6.326], [0.467, 7.192, 3.397], [7.082, 3.744, 0.543], [2.373, 4.768, 10.639], [3.527, 2.074, 4.067], [0.387, 8.452, 10.157], [5.73, 2.774, 6.219], [0.642, 2.327, 5.157], [3.891, 3.824, 1.992], [7.878, 8.289, 6.009], [3.232, 7.945, 1.51], [7.531, 0.579, 0.332], [1.652, 4.259, 7.731], [0.293, 8.406, 0.738], [12.005, 1.602, 2.741], [7.415, 1.459, 7.607], [3.098, 6.061, 5.462], [4.936, 1.406, 8.819], [1.474, 4.328, 3.538], [5.204, 10.289, 9.447], [8.411, 2.472, 5.264], [8.709, 11.03, 2.421], [7.515, 4.228, 8.136], [0.353, 11.032, 8.6], [7.17, 9.541, 0.914], [4.923, 9.32, 6.682], [1.315, 8.436, 6.796], [6.274, 3.829, 3.375], [1.765, 11.806, 4.451], [2.757, 1.17, 6.828], [9.744, 2.521, 11.668], [5.471, 7.246, 4.138], [5.787, 6.796, 6.755], [2.763, 9.208, 8.982], [4.534, 8.388, 11.214]], "Ta": [[0.826, 9.22, 8.491], [6.147, 2.827, 8.065], [12.094, 3.374, 3.325], [3.964, 10.379, 11.055], [6.857, 1.12, 5.686], [6.101, 8.513, 5.405], [2.176, 1.317, 5.107], [8.261, 2.295, 0.609], [3.012, 4.25, 0.318], [5.014, 2.519, 2.887], [9.027, 9.276, 0.964]]}}, "structure_relaxed_by_dft": {"cubic_cell_side_angstrom": 12.035, "positions_angstrom": {"Bi": [[10.486, 0.206, 1.706], [0.164, 10.086, 11.549], [6.389, 11.281, 2.066], [4.757, 8.277, 8.492], [2.308, 6.207, 3.312], [4.053, 11.627, 7.737], [10.214, 6.506, 10.022], [2.138, 7.36, 11.776], [11.276, 7.481, 5.912], [6.004, 4.678, 10.728], [5.218, 1.146, 11.146], [8.969, 3.287, 9.271], [5.214, 7.447, 0.955], [5.336, 5.271, 5.079], [11.077, 6.736, 1.686], [7.887, 6.35, 7.195], [2.344, 6.001, 7.317], [8.474, 4.077, 3.799], [2.734, 2.929, 9.194], [10.308, 0.974, 5.331], [11.999, 3.785, 11.542], [10.315, 11.12, 8.019], [0.808, 10.185, 3.16], [8.939, 9.962, 4.371], [11.464, 4.056, 6.994]], "O": [[10.038, 5.911, 6.856], [9.574, 8.405, 2.517], [1.671, 2.864, 0.773], [8.55, 5.122, 10.306], [4.438, 4.062, 8.549], [10.889, 10.99, 3.444], [10.503, 1.147, 7.456], [10.688, 4.017, 4.476], [9.981, 10.428, 0.15], [11.301, 4.241, 1.68], [10.646, 10.82, 6.004], [3.342, 11.893, 10.19], [0.486, 11.244, 1.35], [4.943, 10.987, 0.187], [9.258, 7.694, 11.89], [11.524, 5.883, 11.58], [8.891, 2.329, 2.158], [8.296, 11.881, 5.296], [6.146, 1.135, 3.774], [6.779, 2.702, 10.04], [11.016, 8.598, 7.801], [4.922, 1.509, 1.373], [11.003, 4.486, 9.203], [2.301, 9.687, 11.685], [1.805, 5.608, 1.125], [4.308, 5.704, 12.005], [0.479, 5.776, 6.299], [6.521, 9.829, 4.028], [4.275, 3.188, 11.252], [7.601, 5.421, 5.332], [5.536, 11.986, 6.222], [0.351, 7.087, 3.45], [6.93, 3.862, 0.491], [1.976, 4.458, 10.68], [3.49, 2.076, 4.09], [0.412, 8.189, 9.998], [5.62, 2.783, 6.072], [0.532, 2.314, 5.233], [3.931, 4.009, 2.16], [7.762, 8.333, 5.897], [3.286, 7.925, 1.569], [7.297, 0.73, 0.357], [1.609, 3.975, 7.682], [0.32, 8.337, 0.824], [11.78, 1.578, 2.845], [7.342, 1.54, 7.513], [3.144, 5.801, 5.466], [4.814, 1.416, 8.67], [1.529, 4.231, 3.589], [5.226, 10.206, 9.273], [8.378, 2.459, 5.14], [8.544, 10.975, 2.365], [7.176, 4.354, 8.018], [0.377, 10.852, 8.562], [6.967, 9.336, 0.964], [4.792, 9.276, 6.542], [1.308, 8.149, 6.719], [6.295, 3.768, 3.328], [1.706, 11.681, 4.446], [2.65, 1.183, 6.848], [9.528, 2.511, 11.304], [5.389, 7.211, 3.971], [5.69, 6.806, 6.618], [2.781, 9.078, 8.881], [4.593, 8.304, 11.073]], "Ta": [[0.834, 9.03, 8.378], [5.971, 2.834, 7.919], [11.956, 3.4, 3.242], [3.938, 10.238, 10.89], [6.862, 1.109, 5.612], [5.985, 8.49, 5.262], [2.097, 1.335, 5.117], [8.112, 2.413, 0.502], [2.992, 4.14, 0.493], [4.953, 2.498, 2.918], [8.844, 9.147, 0.949]]}}, "notes_on_the_results": {"why_null": "Values of youngs_modulus_gpa, bulk_modulus_gpa and shear_modulus_gpa that aren't known to be sound are left out."}, "run_times": ["r²SCAN response to a field in our DFT code, 8 runs (100 to 101 atoms): 39 to 59 s each on one H100.", "r²SCAN+rVV10 relaxation in our DFT code, 4 runs (100 to 101 atoms): 78 to 460 s each on 8 vCPUs (AMD EPYC, Intel Xeon).", "r²SCAN+rVV10 force constants in our DFT code, along moves proposed by the learned potential PET-MAD-S 1.6, 4 runs (100 to 101 atoms): 262 to 1,157 s each on 8 vCPUs (AMD EPYC, Intel Xeon)."]}